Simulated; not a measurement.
{"formula": "Tl3Ni2PaO6", "space_group": "C2/m", "property": "refractive index and optical absorption", "method": {"name": "r²SCAN+U by independent particles, moved to HSE06's gap, without excitons, local fields, phonons or spin–orbit coupling", "program": "dft", "known_error": "We have no test on magnets, and in our tests on 54 other crystals with direct gaps over 1.2 eV, it missed the refractive index measured below the gap by 3% on average."}, "notes": ["The onsets share the error of HSE06's gap. In our tests on 44 magnetic insulators of 3d metals, HSE06 missed the measured gap, mostly an edge of absorption, by 0.7 eV on average, and was usually too wide.", "The remaining notes are on the crystal's structure and ground state.", "Few compounds of Pa have been made, so a missing competing phase is likelier than usual.", "In our tests on oxides of divalent Mn or Ni, the gap in r²SCAN with a U was mostly too narrow, by up to 1.8 eV.", "With spin–orbit coupling a gap in r²SCAN+U is usually too narrow, so it needn't be nearer the real one than the gap without.", "r²SCAN+U can choose the wrong magnetic order, or give one to a crystal that really has none."], "caution": "Some of these results are doubtful; see the notes after them.", "structure": {"cell": {"a": 5.601, "b": 9.71, "c": 6.75, "beta": 105.88}, "sites": [["Tl", "2a", 0, 0, 0], ["Tl", "4g", 0, 0.3289, 0], ["Ni", "4h", 0, 0.1665, 0.5], ["Pa", "2d", 0, 0.5, 0.5], ["O", "4i", 0.2169, 0, 0.6674], ["O", "8j", 0.2254, 0.3302, 0.6698]], "relaxed_in": "r²SCAN+U (U = 2.4 eV on Ni)", "starting_structure": "a calculated one from the Alexandria database"}, "values": {"refractive_index_at_long_wavelengths": 2.87, "electronic_permittivity": 8.22, "refractive_index_at_589_nm": 3.66, "refractive_index_at_589_nm_by_polarisation": {"nearly perpendicular to the ab plane": 2.99, "at 4° from a": 3.91, "along b": 4.01}, "birefringence_at_long_wavelengths": 0.332, "birefringence_at_589_nm": 1.025, "abbe_number": null, "onset_of_direct_absorption_at_1_per_μm_eV": 1.77, "onset_above_band_gap_eV": 0.48, "onset_of_direct_absorption_at_10_per_μm_eV": 2.16, "direct_absorption_at_589_nm_per_μm": 7.6, "efficiency_of_an_ideal_solar_cell_0.5_μm_thick_by_direct_absorption_percent": 19.8}, "ground_state": {"method": "r²SCAN+U", "program": "dft", "energy_above_hull_meV_per_atom": 151, "magnetic_order": "antiferromagnetic"}, "notes_on_the_results": {"notes": ["Every transition is moved up by 0.43 eV, which makes the least direct gap 1.49 eV, as in HSE06. The band gap in HSE06 is 1.29 eV, and without phonons nothing is absorbed between the two.", "The transition across r²SCAN+U's least direct gap is forbidden or nearly so: its Kane energy 2|p|²/m is under 0.01 eV. The first transition at that point whose mean Kane energy is 1 eV or more lies 0.99 eV higher.", "The polarisations' onsets lie close together: their spread, from where one reaches 1 per μm to where all do, is 0.05 eV.", "Up to 8 eV, the mean ε₂, smoothed by 0.1 eV, has peaks of 9.1 at 2.7 eV and 7.1 at 5.3 eV.", "Light of 589 nm lies above the direct gap, so the index there is the real part of a complex one, which we haven't tested and which can change fast with the wavelength. The mean index doesn't rise from 656 nm to 486, where it is 3.48 and 3.45, so it has no Abbe number.", "Sunlight (AM1.5G) offers 36.1 mA/cm² above the band gap of 1.29 eV, of which a film 500 nm thick on a mirror, with no reflection at its front, absorbs 22.0 by direct transitions. With only the radiative loss of a perfect absorber with that gap, a film's efficiency would be 19.8%.", "In a magnet one shift for all transitions is crude, and those within an ion's own shell, which colour many such crystals, are missing. If p, d or f levels of Tl and Pa form a band edge, spin–orbit coupling mixes them, which can brighten a weak or forbidden transition, though not one that parity forbids. r²SCAN+U misplaces the f levels of Pa, so the transitions from or to them are unreliable.", "Spin–orbit coupling, which is left out, narrows the band gap by an estimated 0.17 eV, and may move the onsets by as much. The absorption at 589 nm could then be much stronger."]}, "run_times": {"this_property": ["HSE06 single point with band energies (24 atoms, 30 k-points, bands at 6 k-points, spin-polarised): 11 min on 16 vCPUs (Intel Xeon).", "PBEsol+U single point (24 atoms, 9 k-points, spin-polarised): 27 s on 4 vCPUs (Intel Xeon).", "HSE06 single point (24 atoms, 30 k-points, spin-polarised): 5.7 min on 16 vCPUs (Intel Xeon).", "r²SCAN+U single point with independent-particle optics, 2 runs (24 atoms, 120 k-points, spin-polarised): 91 s (1 k-point for the optics, 76 empty bands) and 70 min (119 empty bands, k·p interpolation between the k-points) on 16 vCPUs (Intel Xeon).", "Together these used 23 vCPU-hours."]}}